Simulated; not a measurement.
{"formula": "BiSb2Te3", "space_group": "P-3m1", "property": "relaxed structure and formation energy", "method": {"name": "r²SCAN+rVV10", "program": "dft", "known_error": "On layered crystals in our tests, it missed measured formation enthalpies by 0.08 eV per atom and volumes by 1.9% on average. Its competing phases and elements may have used any of our builds. Put on one zero, their energies agreed within 0.13 meV per atom in nine of ten, but about one magnetic run in fifty ended in another state."}, "notes": ["A learned potential took the relaxation's first steps, and DFT finished it. No distortion of lower symmetry was looked for, except any that an order of spins or orbitals brings, so the crystal may be unstable against one.", "The hull is built from a list of measured and predicted phases of these elements, in the same method. Most of those were relaxed by a learned potential and then loosely by DFT, which in a few left the potential's cell as it was.", "Without spin–orbit coupling, which lowers free atoms of Tl, Pb, Bi and Po, the cohesive energy is too high.", "A label such as Sb1 counts that element's sites, in the structure's order.", "The formation energy is relative to rhombohedral Bi, rhombohedral Sb and trigonal Te.", "Our list of phases has no other structure of this formula, so none was compared."], "caution": "Some of these results are doubtful; see the notes after them.", "values": {"formation_energy_eV_per_atom": -0.16, "energy_above_hull_meV_per_atom": 7, "cohesive_energy_eV_per_atom": 2.77, "band_gap_eV": 0.0, "states_at_fermi_level_per_eV_per_atom": 0.015, "unenhanced_sommerfeld_coefficient_mJ_per_K2_per_mol_of_atoms": 0.03, "density_g_per_cm3": 6.95, "volume_Å3_per_atom": 33.27, "magnetic_order": "none", "formation_energy_with_spin_orbit_eV_per_atom": -0.127, "band_gap_with_spin_orbit_eV": 0.0, "states_at_fermi_level_with_spin_orbit_per_eV_per_atom": null, "dimensions_of_bonding": 2, "is_polar": false, "nearest_neighbours_Å": {"Sb–Sb": 2.93, "Sb–Te": 3.01, "Bi–Te": 3.05}, "neighbours": {"Bi": "6 Te (3 at 3.05 and 3 at 3.25 Å) [BiTe₆ octahedron, angles 84 to 93°]", "Sb1": "6 Te (3 at 3.01 and 3 at 3.17 Å) [SbTe₆ octahedron]", "Sb2": "3 Sb at 2.93 Å and 3 Te at 3.58 Å", "Te1": "6 Sb (3 at 3.01 and 3 at 3.58 Å)", "Te2": "3 Bi at 3.05 Å", "Te3": "3 Sb at 3.17 Å and 3 Bi at 3.25 Å"}, "lowest_mixture_of_other_formulas": [{"formula": "BiSb3Te6", "space_group": "Cm", "share_of_atoms": 0.556, "formation_energy_eV_per_atom": -0.167, "structure_is_from": "the Materials Project"}, {"formula": "Bi2Te3", "space_group": "R-3m", "share_of_atoms": 0.278, "formation_energy_eV_per_atom": -0.268, "structure_is_from": "the Materials Project"}, {"formula": "Sb", "share_of_atoms": 0.167}], "energy_above_that_mixture_meV_per_atom": 7}, "structure": {"cell": {"a": 4.34, "c": 24.476}, "sites": [["Bi", "2c", 0, 0, 0.1322], ["Sb", "2d", "1/3", "2/3", 0.2963], ["Sb", "2d", "1/3", "2/3", 0.5309], ["Te", "2c", 0, 0, 0.3647], ["Te", "2d", "1/3", "2/3", 0.061], ["Te", "2d", "1/3", "2/3", 0.7833]], "relaxed_in": "r²SCAN+rVV10", "before_relaxation": {"source": "a calculated one from the Open Quantum Materials Database", "space_group": "P-3m1", "cell": {"a": 4.396, "c": 24.42}, "sites": [["Bi", "2c", 0, 0, 0.1291], ["Sb", "2d", "1/3", "2/3", 0.2939], ["Sb", "2d", "1/3", "2/3", 0.5314], ["Te", "2c", 0, 0, 0.3626], ["Te", "2d", "1/3", "2/3", 0.0575], ["Te", "2d", "1/3", "2/3", 0.7859]]}}, "notes_on_the_results": {"notes": ["The values with spin–orbit coupling rest on a further run, with no atom moved. All the others leave it out. In our tests on four compounds of Pb, formation energies lay 0.12 eV per atom below measured enthalpies on average without the coupling, and 0.03 below with it. The states vary steeply with energy near the Fermi level, so their average can be far from the density at that level itself.", "The states at the Fermi level are averaged over about 0.1 eV. The mesh of k-points doesn't resolve so few, so they and the Sommerfeld coefficient are only rough.", "Through its 6 Te, Bi shares edges with 6 Bi and 3 Sb, and corners with 3 Sb. Through its 6 Te, Sb1 shares edges with 3 Bi and 9 Sb, and corners with 3 Bi and 3 Sb (Sb–Te–Sb 168°). Through its 3 Te, Sb2 shares edges with 3 Sb, and corners with 9 Sb (Sb–Te–Sb 75 to 168°).", "The strongest bonds, judged by their lengths, form layers, and the shortest contact between those is Sb–Te at 3.58 Å.", "The relaxed crystal is itself among the listed phases, one from OQMD.", "No moments survive from a start with parallel spins.", "Any gap is under 0.05 eV, as the valence and conduction bands touch or nearly do. They are at most 0.02 eV apart.", "With spin–orbit coupling it has no gap, as the valence and conduction bands overlap by at least 0.12 eV.", "Its bands, in r²SCAN+rVV10, touch or overlap only slightly, and that functional can close a real gap."]}, "run_times": {"relaxation_and_ground_state": ["The learned potential PET-MAD, first guess at the structure, which DFT may not use (12 atoms): 8 s on 4 vCPUs (Intel Xeon).", "r²SCAN+rVV10 single point, 3 runs (12 atoms): from 7 s (36 k-points, light settings) to 14 s (27 k-points, spin-polarised) on 4 vCPUs (Intel Xeon 6975P-C), summing to 31 s.", "r²SCAN+rVV10 relaxation, 3 runs (12 atoms): from 26 s (144 k-points, 2 steps) to 63 s (98 k-points, 8 steps) on 4 vCPUs, summing to 2.1 min.", "r²SCAN+rVV10 single point with band energies (12 atoms, 98 k-points, bands at 39 k-points): 9 s on 16 vCPUs (AMD EPYC).", "r²SCAN+rVV10 single point with band energies, 4 runs (12 atoms, 98 k-points): from 8 s (bands at 3 k-points) to 19 s (bands at 15 k-points) on 4 vCPUs, summing to 57 s.", "r²SCAN+rVV10 single point with band energies (12 atoms, 98 k-points, bands at 233 k-points): 3 s on one H100 GPU.", "r²SCAN+rVV10 single point with density of states (12 atoms, 98 k-points, 784-point k-mesh for the density of states): 35 s on 4 vCPUs (AMD EPYC 9R45).", "r²SCAN+rVV10+SOC single point with density of states (12 atoms, 98 k-points, 784-point k-mesh for the density of states): 29 s on 16 vCPUs (AMD EPYC).", "r²SCAN+rVV10+SOC single point with band energies (12 atoms, 98 k-points, bands at 10 k-points): 27 s on 16 vCPUs (AMD EPYC).", "Together these used 34 vCPU-minutes and 3 s of an H100."]}}